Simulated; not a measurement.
{"formula": "Ni2CoFe3(PO4)6", "space_group": "R3", "property": "electric field gradients and quadrupole couplings", "method": {"name": "r²SCAN+U (U = 2.4 eV on Ni, 2.3 eV on Co and 2.5 eV on Fe)", "program": "our DFT code", "known_error": "In our tests on 74 crystals, none a known magnet or with a U, 83 quadrupole couplings lay typically 10% from the measured ones, but small ones can be far off, and in four salts with nearly degenerate d orbitals Fe's Mössbauer splittings were mostly 1.6 to 3 times too large."}, "notes": ["The gradients are for atoms at rest. Vzz is the tensor's principal value of largest size. A coupling is the size of eQVzz/h, for the isotope's tabulated quadrupole moment Q (Stone, IAEA, INDC(NDS)-0833, 2021). A site's number counts its element's sites in the structure's order.", "The gradients are those of the magnetic state, whose order, uneven filling of the orbitals or slight distortion can give a site a gradient or an asymmetry that the structure's symmetry forbids. Where it makes a site's atoms differ, the largest is given. An NQR line leaves out the hyperfine field of that order, which would split it.", "The remaining notes are on the crystal's structure and ground state.", "r²SCAN+U can choose the wrong magnetic order, or give one to a crystal that really has none."], "caution": "Some of these results are doubtful; see the notes after them.", "structure": {"cell": {"a": 8.534, "c": 20.332}, "sites": [["Ni", "3a", 0, 0, -0.0001], ["Ni", "3a", 0, 0, 0.4987], ["Co", "3a", 0, 0, 0.1426], ["Fe", "3a", 0, 0, 0.3543], ["Fe", "3a", 0, 0, 0.6428], ["Fe", "3a", 0, 0, 0.8553], ["P", "9b", 0.0001, 0.2958, 0.2481], ["P", "9b", 0, 0.7032, 0.7492], ["O", "9b", 0.0107, 0.2015, 0.3099], ["O", "9b", 0.0135, 0.8343, 0.4245], ["O", "9b", 0.0054, 0.8053, 0.8111], ["O", "9b", 0.0162, 0.1813, 0.9249], ["O", "9b", 0.1405, 0.675, 0.3542], ["O", "9b", 0.1408, 0.4648, 0.8527], ["O", "9b", 0.1678, 0.4861, 0.239], ["O", "9b", 0.1682, 0.6816, 0.7405]], "relaxed_in": "r²SCAN+U (U = 2.4 eV on Ni, 2.3 eV on Co and 2.5 eV on Fe)", "starting_structure": "a calculated one from the Alexandria database"}, "values": {"sites": {"Ni1": {"Vzz_1e21_V_per_m2": 0.0}, "Ni2": {"Vzz_1e21_V_per_m2": 0.12, "asymmetry": 0.0, "isotope": "61Ni", "quadrupole_coupling_size_MHz": 0.455, "highest_NQR_line_MHz": 0.227}, "Co": {"Vzz_1e21_V_per_m2": -21.1, "asymmetry": 0.0, "Vzz_axis": "along c", "isotope": "59Co", "quadrupole_coupling_size_MHz": 214, "highest_NQR_line_MHz": 45.8}, "Fe1": {"Vzz_1e21_V_per_m2": 1.31, "asymmetry": 0.0}, "Fe2": {"Vzz_1e21_V_per_m2": 1.24, "asymmetry": 0.0}, "Fe3": {"Vzz_1e21_V_per_m2": 1.45, "asymmetry": 0.0}, "P1": {"Vzz_1e21_V_per_m2": 1.27, "asymmetry": 0.21}, "P2": {"Vzz_1e21_V_per_m2": 1.27, "asymmetry": 0.16}, "O1": {"Vzz_1e21_V_per_m2": 9.84, "asymmetry": 0.28, "isotope": "17O", "quadrupole_coupling_size_MHz": 6.09, "highest_NQR_line_MHz": 1.8}, "O2": {"Vzz_1e21_V_per_m2": 8.43, "asymmetry": 0.97, "isotope": "17O", "quadrupole_coupling_size_MHz": 5.22, "highest_NQR_line_MHz": 1.39}, "O3": {"Vzz_1e21_V_per_m2": 9.83, "asymmetry": 0.24, "isotope": "17O", "quadrupole_coupling_size_MHz": 6.09, "highest_NQR_line_MHz": 1.81}, "O4": {"Vzz_1e21_V_per_m2": 8.71, "asymmetry": 0.9, "isotope": "17O", "quadrupole_coupling_size_MHz": 5.39, "highest_NQR_line_MHz": 1.45}, "O5": {"Vzz_1e21_V_per_m2": 9.8, "asymmetry": 0.2, "isotope": "17O", "quadrupole_coupling_size_MHz": 6.06, "highest_NQR_line_MHz": 1.81}, "O6": {"Vzz_1e21_V_per_m2": 9.9, "asymmetry": 0.03, "isotope": "17O", "quadrupole_coupling_size_MHz": 6.13, "highest_NQR_line_MHz": 1.84}, "O7": {"Vzz_1e21_V_per_m2": 8.67, "asymmetry": 0.88, "isotope": "17O", "quadrupole_coupling_size_MHz": 5.36, "highest_NQR_line_MHz": 1.45}, "O8": {"Vzz_1e21_V_per_m2": 8.44, "asymmetry": 0.84, "isotope": "17O", "quadrupole_coupling_size_MHz": 5.23, "highest_NQR_line_MHz": 1.42}}}, "ground_state": {"method": "r²SCAN+U", "program": "our DFT code", "energy_above_hull_meV_per_atom": 79, "magnetic_order": "ferromagnetic", "kind_of_order_is_decided_in_this_method": false}, "notes_on_the_results": {"notes": ["By Löwdin's projections, Co's d orbitals hold 6.80 electrons, and dxy + dx²−y² − (dxz + dyz)/2 − dz² is −0.70, with z along the axis of Vzz. These counts move charge from anions to cations, so they compare only between sites with like neighbours, and to about 0.03 electron. A positive imbalance makes Vzz more positive, but uneven p orbitals, which aren't counted, often outweigh it.", "At Ni1, Vzz is under 0.005 in size, and is counted as zero.", "The gradient at Ni2 is less sure than the known error says. In our repeats of gradients over 0.3 × 10²¹ V/m² that passed our other checks, our DFT code's and VASP's sizes differed by over a quarter at 17 of 48 sites of Ni and 12 of 44 of Ir, against 4% of all others.", "At Ni2, Fe1, Fe2, Fe3, P1, P2, O1, O2, O3, O4, O5, O6, O7 and O8, a coarser mesh of k-points may change the gradient by up to a quarter, or by 0.04 × 10²¹ V/m² where it is small.", "Where the asymmetry is near 1, Vzz's sign and axis say little.", "The remaining notes are on the crystal's structure and ground state.", "The electrons with a U may settle in several states, and this is the lowest that a search found in this cell.", "The ground state's Fermi level lies about 0.2 eV below a gap of about 1.3 eV, with 2 holes between them for every 36 atoms.", "The crystal comes out as a metal with its U, which suits insulators: a U favours moments, and an order of charges or orbitals that would open a gap can be missed."]}, "run_times": {"this_property": ["Our DFT code, r²SCAN+U single point with electric field gradients, 2 runs (36 atoms, spin-polarised): 95 s (5×5×5 k-mesh) and 2.7 min (6×6×6 k-mesh) on 16 vCPUs (AMD EPYC).", "Our DFT code, r²SCAN+U single point (36 atoms, 6×6×6 k-mesh, spin-polarised): 3.3 min on 16 vCPUs (AMD EPYC).", "Together these used 2.0 vCPU-hours."]}}